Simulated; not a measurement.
{"formula": "Fe2CoGe", "space_group": "F-43m", "property": "dilute substitutional solute", "of": {"solute": "B", "on_the_site_of": "Ge"}, "method": {"name": "r²SCAN supercell, relaxed in a fixed cell and corrected for its strain", "program": "dft", "known_error": "In pure non-magnetic metals, plain r²SCAN missed 22 measured heats of solution by 0.13 eV on average and up to 0.5, 32 changes of volume by 0.6 Å³ and up to 3.8, with transition metals' the worst, and 18 bindings with a vacancy by 0.07 eV and up to 0.2, and all three heats at saturation were 0.3 to 0.7 eV too high; no compound was checked; no magnet was checked in this functional."}, "notes": ["One atom of B took the place of one of Ge in a ferromagnetic supercell of 64 atoms that repeats every 9.9 Å, and the atoms were relaxed in the fixed cell.", "The remaining notes are on the crystal's structure and ground state.", "r²SCAN puts the magnetic metals Cr, Fe and Co too low in energy beside many of their compounds, so one that has been made can seem unstable, most of all where that element is among its competing phases.", "r²SCAN can give a metal moments that are too large, or that the real one lacks, and can choose the wrong order."], "values": {"replaces": "Ge", "heat_of_solution_from_its_element_eV": 1.27, "chemical_potential_of_the_replaced_atom_for_that_heat_from_its_element_eV": -0.03, "heat_of_solution_at_saturation_eV": 1.82, "change_of_volume_Å3_per_solute_atom": -5.5}, "structure": {"cell": {"a": 5.692}, "sites": [["Fe", "4a", 0, 0, 0], ["Fe", "4c", 0.25, 0.25, 0.25], ["Co", "4b", 0.5, 0.5, 0.5], ["Ge", "4d", 0.75, 0.75, 0.75]], "relaxed_in": "r²SCAN", "starting_structure": "a calculated one from the Materials Cloud three-dimensional crystals database, as copied in the data set Massive Atomic Diversity"}, "ground_state": {"method": "r²SCAN", "program": "dft", "energy_above_hull_meV_per_atom": 47, "magnetic_order": "ferromagnetic"}, "notes_on_the_results": {"notes": ["Its heat of solution on Ge is 1.27 eV, counted from α-rhombohedral B (space group R-3m). By these energies the host lies above a mixture of other phases, and so can't grow in equilibrium. The conditions that those would set stand in for its growth, and of them the one that favours the solute most is taken, with a chemical potential, counted from the element at 0 K, of −0.03 eV for Ge, in equilibrium with solid Fe₃Ge from the Materials Project, solid Co₂FeGe from the Materials Project and solid Fe₉Co₇ from the Materials Project. At saturation the heat on Ge is 1.82 eV, with chemical potentials, counted from the elements at 0 K, of −0.55 eV for B and −0.03 eV for Ge, in equilibrium with solid Fe₃Ge from the Materials Project, solid Co₂FeGe from the Materials Project, solid Fe₂B from the Materials Project and solid Fe₉Co₇ from the Materials Project. The higher the heat at saturation, the less dissolves there. The other elements' sites weren't calculated, and may be cheaper. The host lies 47 meV per atom above its competing phases of other formulas, and is taken as level with them for the chemical potentials, which is a convention: setting them by the host and some of those phases could move a heat by many times that much.", "Relaxing moves the nearest atoms: 10 Fe by between 0.18 Å inwards and 0.04 Å outwards; 4 Co by 0.11 Å inwards. The B ends 0.34 Å off the site, and as nearest neighbours has 10 Fe at 2.09 to 3.10 Å and 4 Co at 2.26 to 2.70 Å. By the cell's stress and the host's bulk modulus, each atom of B would shrink the crystal by 5.5 Å³, or 48% of a mean atom's volume. For the fixed cell's strain, 0.02 eV has been taken off its energy there. The B has next to no moment. It changes the crystal's net moment by +1.39 μB.", "No site between the atoms was calculated, and B usually prefers one in a metal. The cell was relaxed again after the B had been pushed 0.3 Å off its place, so that no symmetry could hold it. That lowered the cell's energy by 0.03 eV for the lone B on Ge, and the results above are for that form. A lower form may still have been missed. Zero-point motion and the entropy of vibrations are left out."]}, "run_times": {"this_property": ["Choice of a supercell: 3 s on 16 vCPUs (AMD EPYC).", "r²SCAN single point (4 atoms, 3,456 k-points, spin-polarised): 16 s on 4 vCPUs (AMD EPYC).", "r²SCAN single point, 2 runs (4 atoms, 3,456 k-points, spin-polarised): 17 s each on 4 vCPUs (AMD EPYC).", "r²SCAN single point, 2 runs (64 atoms, 6×6×6 k-mesh, spin-polarised): 2.3 to 18 min each on 16 vCPUs (AMD EPYC).", "r²SCAN relaxation in a fixed cell, 4 runs (64 atoms, 3×3×3 k-mesh, spin-polarised): from 56 s (4 steps) to 4.4 min (5 steps) on 16 vCPUs (AMD EPYC), summing to 9.9 min.", "Together these used 8.1 vCPU-hours.", "Its runs, timed or not, include those on the perfect crystal, but not any shared ones behind its elements' energies and its competing phases."]}}